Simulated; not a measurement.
{"fragment": "AlH2F", "formula": "AlH2F", "face": "Ni₂Al₃(10-11)", "about": "Part of a network of reactions for the thermal atomic layer deposition of Ni2Al3 on itself. The slab was cut from the crystal at rev-vdW-DF2's lattice (a = 4.023, c = 4.895 Å), and is 8.5 Å thick, with its lowest 56% of atoms held and Al outermost. In rev-vdW-DF2 it had the lowest surface energy of 27 endings of 9 low-index faces that aren't polar, each in its smallest cell, at chemical potentials midway between those of the film's equilibria with its two neighbouring solids. In rev-vdW-DF2's tests of this slab with Cl, CO and an adatom, a finer k-mesh than the energies' moved an energy of adsorption by up to 0.01 eV (0.9%), a wider cell (where the site was the same) by 0.01 eV (0.9%), and more held layers by 0.04 eV (2.9%), where the percentages are of those energies' mean size.", "method": "Plane-wave PAW DFT. rev-vdW-DF2 made the structures and vibrations, from starts that learned potentials proposed, and r²SCAN+rVV10, optB88-vdW and RPBE are single points on those structures. optB88-vdW is close kin to rev-vdW-DF2, so their agreement shows little, and RPBE has no dispersion, so it binds large fragments too weakly. A star marks what is adsorbed. Each fragment is alone in its cell on a clean face, where a film that grows is crowded and rough. Energies are electronic, with no zero-point energy unless they say so. The slab is Al60Ni30, with its lowest 50 atoms held, in a cell of 1.21 nm² by 25 Å, with a dipole correction. Its k-mesh is 2×2 shifted for structures and 3×3 for energies, which are extrapolated from a Gaussian smearing of 0.2 eV. Each energy had a search for lower electronic states. rev-vdW-DF2's also tested for a magnet, and the other methods have spin only where it found one. Free molecules and solids were relaxed in rev-vdW-DF2 too, in cells and meshes of their own, and each method has one cutoff for them and the slab. Atoms count as bonded within 1.22 times the sum of their covalent radii plus 0.1 Å, and hollows of different stacking aren't told apart. Wavenumbers are with the slab held still, so by the reduced mass the stretch of a bond to one of its atoms is too low, by up to about half where that atom is much the lighter.", "search": "The learned potential PET-MAD relaxed 40 starts, which were made by docking it at random sites. It then tried 16 changes to the lowest. Another learned potential relaxed 96 more starts. DFT relaxed 5 of the proposed structures.", "known_errors": ["Against 9 binding energies of H, O and small molecules on Ru, Rh and Ir, derived from measurements, the mean absolute error was 0.33 eV (29% of the mean size) in rev-vdW-DF2, 0.49 (43%) in r²SCAN+rVV10, 0.33 (29%) in optB88-vdW and 0.29 (25%) in RPBE. In rev-vdW-DF2, all of them were too strong. RPBE's error is mostly that of NH₃ and two alkanes, which it binds too weakly or not at all. In rev-vdW-DF2, 7 differences between them of over 0.2 eV (0.61 on average) were 25% off, and 100% had the right sign. So rev-vdW-DF2 missed our pass mark (0.2 eV and 25%, with differences under 50% off and 85% right in sign). Trends between faces are barely tested. No measured case had a halogen, a precursor or a large ligand, or was on Mo or a compound.", "In all 26 whole reactions that were checked against tabulated enthalpies (of metal halides, carbonyls and RuO₄), all four methods put the way from the gaseous precursor to the film too far uphill, by a mean 1.6 to 1.9 eV a molecule (47% to 57% of the mean size). Their spread doesn't show this error, and how it's shared among the steps is unknown.", "A random 75 early fragments were searched again, about three times as hard and from another seed. In rev-vdW-DF2 that found a state over 0.1 eV lower (3% of a mean formation energy) in 6 of them, by at most 0.8 eV. The larger ones among them had had about 50 to 65 starts on PET-MAD, where later ones have 112."], "first_starts_that_became_something_else_on_PET-MAD": {"AlHF* + H*": 6, "AlH2* + F*": 1}, "adsorption_energy_eV": {"reaction": "AlH2F(g) → AlH2F*", "rev-vdW-DF2": -2.28, "r²SCAN+rVV10": -2.52, "optB88-vdW": -2.33, "RPBE": -1.86, "range": "0.66 eV, 29% of their mean size (0.24 eV without RPBE)", "signs": "agree"}, "formation_energy_eV": {"reaction": "Al(solid) + HF(g) + 0.5 H2(g) → AlH2F*", "rev-vdW-DF2": -2.72, "r²SCAN+rVV10": -2.85, "optB88-vdW": -3.0, "RPBE": -2.28, "range": "0.72 eV, 27% of their mean size (0.28 eV without RPBE)", "signs": "agree"}, "desorption": {"about": "Whole, by detailed balance with an ideal gas, assuming that every collision sticks with no barrier, on 15 sites a nm². It may react sooner. The adsorbate's atoms vibrate harmonically on a rigid slab, with imaginary modes and those under 50 cm⁻¹ raised to that, which understates the entropy of what is loosely bound.", "°C": [200, 300, 400], "rev-vdW-DF2_zero_point_change_on_adsorbing_eV": 0.04, "free_energy_of_adsorption_at_10_Pa_eV": {"rev-vdW-DF2": [-1.0, -0.74, -0.49], "r²SCAN+rVV10": [-1.24, -0.98, -0.72], "optB88-vdW": [-1.05, -0.79, -0.54], "RPBE": [-0.58, -0.32, -0.07]}, "log10_rate_constant_per_s": {"rev-vdW-DF2": [-6.6, -2.5, 0.4], "r²SCAN+rVV10": [-9.1, -4.6, -1.4], "optB88-vdW": [-7.1, -2.9, 0.0], "RPBE": [-2.1, 1.2, 3.5], "range": [7.0, 5.8, 4.9], "range_without_RPBE": [2.5, 2.1, 1.8]}}, "in_rev-vdW-DF2": {"bonded": "Al to 3 Al; F to 1 Al; H to 1 Al", "bonds_to_the_slab_Å": {"Al1–Al(s)": [2.53, 3.01, 3.16], "F2–Al(s)": [1.87], "H3–Al(s)": [1.74]}, "own_bonds_Å": {"Al1–F2": 1.88, "Al1–H3": 1.82, "Al1–H4": 1.59}, "bader_charge_e": -1.27, "bader_charges_e": {"Al1": 1.23, "F2": -0.97, "H3": -0.83, "H4": -0.69}, "work_function_eV": {"clean": 3.87, "with_it": 4.25}, "largest_move_of_a_slab_atom_Å": 0.35, "wavenumbers_cm-1": "121 135 161 259 309 401 426 527 591 998 1372 1854", "poses_and_their_eV_above_it_on_the_structures_mesh": [["Al to 3 Al; F to 1 Al; H to 1 Al", 0.0], ["Al to 2 Al; F to 1 Al; H to 1 Al", 0.05], ["Al to 4 Al; F to 1 Al; H to 1 Al", 0.1], ["Al to 4 Al; F to 1 Al; H to 1 Al", 0.22], ["Al to 4 Al; H to 1 Al (×2)", 0.27]], "structure_Å": "Al1 0.00 0.00 2.30; F2 0.83 -1.65 1.96; H3 -1.77 -0.03 1.89; H4 -0.04 0.07 3.89; Al(s) -2.16 0.02 0.20; Al(s) 1.12 -2.03 0.15; Al(s) 0.68 1.01 0.07"}, "run_times": ["a search for a fragment's poses with the learned potential PET-MAD (94 atoms): 167 s on 16 vCPUs (AMD EPYC).", "relaxations with a learned potential, and not DFT (94 atoms): 12 s on one shared H100.", "rev-vdW-DF2 relaxation of a slab, 6 runs (90 to 94 atoms): 31 to 89 s each on 16 vCPUs (AMD EPYC).", "rev-vdW-DF2 single point on a slab, with a search for lower electronic states, 4 runs (90 to 94 atoms): 43 to 650 s each on 16 vCPUs (AMD EPYC, Intel Xeon).", "r²SCAN+rVV10 single point on a slab, with a search for lower electronic states, 2 runs (90 to 94 atoms): 135 to 192 s each on 16 vCPUs (AMD EPYC, Intel Xeon).", "optB88-vdW single point on a slab, with a search for lower electronic states, 2 runs (90 to 94 atoms): 32 to 43 s each on 16 vCPUs (AMD EPYC).", "RPBE single point on a slab, with a search for lower electronic states, 2 runs (90 to 94 atoms): 42 to 49 s each on 16 vCPUs (AMD EPYC).", "rev-vdW-DF2 force constants of an adsorbate by finite differences in the DFT code (94 atoms): 1,238 s on 16 vCPUs (Intel Xeon)."]}